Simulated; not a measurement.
{"fragment": "SiH2OCH3", "formula": "SiCH5O", "face": "NbSi₂(10-12)", "about": "Part of a network of reactions for the thermal atomic layer deposition of NbSi2 on itself. The slab was cut from the crystal at rev-vdW-DF2's lattice (a = 4.810, c = 6.607 Å), and is 7.6 Å thick, with its lowest 52% of atoms held and Si outermost. In rev-vdW-DF2 it had the lowest surface energy, by only 1 to 3%, of 24 endings of 6 low-index faces that aren't polar, each in its smallest cell, at chemical potentials midway between those of the film's equilibria with its two neighbouring solids. In rev-vdW-DF2's tests of this slab with Cl, CO and an adatom, a finer k-mesh than the energies' moved an energy of adsorption by up to 0.006 eV (0.5%), a wider cell (where the site was the same) by 0.01 eV (1.0%), and more held layers by 0.03 eV (2.5%), where the percentages are of those energies' mean size.", "method": "Plane-wave PAW DFT. rev-vdW-DF2 made the structures and vibrations, from starts that learned potentials proposed, and r²SCAN+rVV10, optB88-vdW and RPBE are single points on those structures. optB88-vdW is close kin to rev-vdW-DF2, so their agreement shows little, and RPBE has no dispersion, so it binds large fragments too weakly. A star marks what is adsorbed. Each fragment is alone in its cell on a clean face, where a film that grows is crowded and rough. Energies are electronic, with no zero-point energy unless they say so. The slab is Nb27Si60, with its lowest 45 atoms held, in a cell of 1.53 nm² by 25 Å, with a dipole correction. Its k-mesh is 2×2 shifted for structures and 3×3 shifted for energies, which are extrapolated from a Gaussian smearing of 0.2 eV. Each energy had a search for lower electronic states. rev-vdW-DF2's also tested for a magnet, and the other methods have spin only where it found one. Free molecules and solids were relaxed in rev-vdW-DF2 too, in cells and meshes of their own, and each method has one cutoff for them and the slab. Atoms count as bonded within 1.22 times the sum of their covalent radii plus 0.1 Å, and hollows of different stacking aren't told apart. Wavenumbers are with the slab held still, so by the reduced mass the stretch of a bond to one of its atoms is too low, by up to about half where that atom is much the lighter.", "search": "The learned potential PET-MAD relaxed 112 starts, which were made by docking it at random sites. It then tried 64 changes to the lowest. Another learned potential relaxed 144 more starts. DFT relaxed 5 of the proposed structures.", "known_errors": ["Against 9 binding energies of H, O and small molecules on Ru, Rh and Ir, derived from measurements, the mean absolute error was 0.33 eV (29% of the mean size) in rev-vdW-DF2, 0.49 (43%) in r²SCAN+rVV10, 0.33 (29%) in optB88-vdW and 0.29 (25%) in RPBE. In rev-vdW-DF2, all of them were too strong. RPBE's error is mostly that of NH₃ and two alkanes, which it binds too weakly or not at all. In rev-vdW-DF2, 7 differences between them of over 0.2 eV (0.61 on average) were 25% off, and 100% had the right sign. So rev-vdW-DF2 missed our pass mark (0.2 eV and 25%, with differences under 50% off and 85% right in sign). Trends between faces are barely tested. No measured case had a halogen, a precursor or a large ligand, or was on Mo or a compound.", "A random 75 early fragments were searched again, about three times as hard and from another seed. In rev-vdW-DF2 that found a state over 0.1 eV lower (3% of a mean formation energy) in 6 of them, by at most 0.8 eV. The larger ones among them had had about 50 to 65 starts on PET-MAD, where later ones have 112."], "first_starts_that_became_something_else_on_PET-MAD": {"SiHOCH3* + H*": 4, "CH3O* + SiH2*": 1, "CH3O* + SiH* + H*": 1}, "formation_energy_eV": {"reaction": "CH4(g) + H2O(g) + SiH4(g) → SiH2OCH3* + 2.5 H2(g)", "rev-vdW-DF2": -0.85, "r²SCAN+rVV10": -0.79, "optB88-vdW": -0.85, "RPBE": 0.34, "range": "1.19 eV, 168% of their mean size (0.06 eV without RPBE)", "signs": "differ, but only by RPBE's"}, "in_rev-vdW-DF2": {"bonded": "O to 1 Si; Si to 2 Nb and 1 Si; H to 1 Nb", "bonds_to_the_slab_Å": {"O5–Si(s)": [1.83], "Si6–Nb(s)": [2.6, 2.69], "Si6–Si(s)": [2.77], "H7–Nb(s)": [1.96]}, "own_bonds_Å": {"C1–H2": 1.1, "C1–H3": 1.1, "C1–H4": 1.1, "C1–O5": 1.46, "O5–Si6": 1.86, "Si6–H7": 1.63, "Si6–H8": 1.5}, "bader_charge_e": -0.74, "bader_charges_e": {"C1": 0.42, "H2": 0.04, "H3": 0.04, "H4": 0.04, "O5": -1.42, "Si6": 1.41, "H7": -0.63, "H8": -0.64}, "work_function_eV": {"clean": 4.98, "with_it": 4.46}, "d_band_centre_of_the_bonded_atoms_when_clean_eV": 0.6, "largest_move_of_a_slab_atom_Å": 1.21, "poses_and_their_eV_above_it_on_the_structures_mesh": [["O to 1 Si; Si to 2 Nb and 1 Si; H to 1 Nb", 0.0], ["O to 1 Si; Si to 2 Nb and 2 Si; H to 1 Nb", 0.05], ["O to 1 Si; Si to 1 Nb and 1 Si", 0.11], ["O to 1 Si; Si to 2 Nb and 2 Si; H to 1 Nb", 0.23], ["O to 1 Nb; Si to 2 Nb and 1 Si; H to 1 Nb", 0.48]], "structure_Å": "C1 0.00 0.00 2.55; H2 0.20 0.67 3.40; H3 0.91 -0.56 2.28; H4 -0.81 -0.69 2.79; O5 -0.43 0.83 1.43; Si6 0.62 2.17 0.70; H7 1.89 1.15 0.68; H8 0.84 2.92 1.97; Si(s) -1.14 0.20 -0.13; Nb(s) -0.65 2.64 -1.52; Nb(s) 2.46 1.53 -1.16"}, "notes_on_the_results": {"doubts": ["It moves an atom of the slab by 1.21 Å, so it doesn't simply lie on the face as that was cut."]}, "run_times": ["a search for a fragment's poses with the learned potential PET-MAD (95 atoms): 493 s on 16 vCPUs (AMD EPYC).", "relaxations with a learned potential, and not DFT (95 atoms): 26 s on one shared H100.", "rev-vdW-DF2 relaxation of a slab, 6 runs (87 to 95 atoms): 33 to 195 s each on 16 vCPUs (AMD EPYC, Intel Xeon).", "rev-vdW-DF2 single point on a slab, with a search for lower electronic states, 4 runs (87 to 95 atoms): 16 to 231 s each on 16 vCPUs (AMD EPYC).", "r²SCAN+rVV10 single point on a slab, with a search for lower electronic states, 2 runs (87 to 95 atoms): 89 to 416 s each on 16 vCPUs (AMD EPYC, Intel Xeon).", "optB88-vdW single point on a slab, with a search for lower electronic states, 2 runs (87 to 95 atoms): 48 to 70 s each on 16 vCPUs (AMD EPYC).", "RPBE single point on a slab, with a search for lower electronic states, 2 runs (87 to 95 atoms): 24 to 31 s each on 16 vCPUs (AMD EPYC).", "rev-vdW-DF2 force constants of an adsorbate by finite differences in the DFT code, 2 runs (95 atoms): 449 to 1,210 s each on 16 vCPUs (Intel Xeon)."]}